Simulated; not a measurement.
{"formula": "Ba6PtAu2S", "space_group": "R3", "property": "Bader charges", "method": {"name": "r²SCAN, with Bader's analysis of the density", "program": "our DFT code", "known_error": "In our tests on over 100 crystals, our DFT code's and VASP's mean charges of an element differed by 0.01 e in the median, and by about 0.3 e at most, in perchlorates, where our DFT code's match a calculation with all the electrons."}, "notes": ["A Bader charge is not an oxidation state: in a salt it's usually smaller, and in an alloy it also counts how the atoms share the space.", "Our own script averages the atoms' charges, and gives any maximum of the density on a bond between two like atoms of a non-metal or metalloid to those atoms.", "Electrons between the atoms, as in an electride, count as an atom's unless the density has a maximum there.", "The values leave out spin–orbit coupling."], "values": {"mean_charges_e": {"Ba": 1.11, "Pt": -1.79, "Au": -1.66, "S": -1.54}, "mean_basin_volumes_Å3": {"Ba": 37.7, "Pt": 46.0, "Au": 53.8, "S": 38.4}}, "structure": {"cell": {"a": 8.015, "c": 22.561}, "sites": [["Ba", "9b", 0.011, 0.3658, 0], ["Ba", "9b", 0.01, 0.6451, 0.5021], ["Pt", "3a", 0, 0, 0.2458], ["Au", "3a", 0, 0, 0.4301], ["Au", "3a", 0, 0, 0.9323], ["S", "3a", 0, 0, 0.745]], "relaxed_in": "r²SCAN", "starting_structure": "a calculated one from the Alexandria database"}, "ground_state": {"method": "r²SCAN", "program": "our DFT code", "energy_above_hull_meV_per_atom": 71, "magnetic_order": "none"}, "run_times": {"this_property": ["Our DFT code, r²SCAN single point with Bader charges (10 atoms, 6×6×6 k-mesh): 24 s on 16 vCPUs (Intel Xeon)."]}}